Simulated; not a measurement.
{"material": "amorphous SiO₂/largely crystalline HfO₂ with an oxide layer of 75% B and 25% Ag", "family": "dipole layers between amorphous silica and largely crystalline hafnia", "design": {"dopant": "Ag", "codopant": "B", "share": 75}, "added_cations_1e14_per_cm2": {"Ag": 1.81, "B": 5.44}, "method": "Learned potentials made this structure. NEP89 quenched the two films, and PET-MAD relaxed them, and then, with every mass set to 25 u, melted the middle of the stack at 5000 K, held it at 3200 K for 4.5 ps, cooled it to 1400 K in 9 ps and then to 100 K, and relaxed it. r²SCAN at 500 eV (PAW, Γ point, dipole correction) then relaxed it for up to 12 steps, towards 0.12 eV/Å. Atoms tagged 0 stayed where the potentials put them, and those tagged 2 moved as one body. The undoped stacks' and crystalline oxides' values were calculated beforehand in the DFT code, with the same PAW files. A threshold shift is the vacuum step of a blank, which is the same stack with a layer of HfO₂, less this stack's.", "check_against_measurements": "This method missed its check: for six elements, differences between mean shifts were 0.32 V off, where 0.25 was allowed and predicting no change gives 0.44. That supports a large change's direction, and not its size. The other quantities are unchecked. No measured shift was compared for Ag. No measured shift was compared for B.", "limits": "There is no silicon channel, gate metal or fixed charge, and the layer was put at the interface by hand. The potentials have no explicit long-range electrostatics. PET-MAD's energies favour large dipoles more than r²SCAN's do, so it probably exaggerates differences between layers. The slab's free faces can set its gap. The melt's height is fixed by an assumed volume for each oxide, which the added thickness mostly repeats.", "note": "This is one small glass. Its step scatters from glass to glass by 0.6 to 1.2 V, depending on the layer, so only the mean of many is a prediction. A state's shares are as the DFT code divides it among the atoms, and another division would give other shares.", "zero_of_the_shifts": "The blank only adds HfO₂ to HfO₂, which should shift nothing, yet its vacuum step lies 0.26 ± 0.05 V from that of the stack with no layer, for an unknown cause. So the zero of these shifts is unsure by about that much, and those from the blank were mostly more negative than the measured ones.", "threshold_shift_of_all_cells_V": {"mean": -0.613, "standard_error": 0.095, "cells": 127, "mean_from_the_stack_with_no_layer": -0.352}, "r2SCAN": {"vacuum_step_hafnia_less_silica_eV": -0.534, "slab_gap_eV": 3.667, "highest_filled_state_shares": {"O": 0.94, "Si": 0.0, "Hf": 0.05, "B": 0.0, "Ag": 0.01}, "lowest_empty_state_shares": {"O": 0.43, "Si": 0.02, "Hf": 0.04, "B": 0.03, "Ag": 0.48}, "threshold_shift_V": -0.756, "largest_force_left_eV_per_angstrom": 0.113, "dopants": {"Ag": {"effective_coordination_number": 3.53, "oxygen_bond_angstrom": 2.399, "share_of_its_oxygens_on_Si": 0.29, "share_of_its_oxygens_on_Hf": 0.71}, "B": {"effective_coordination_number": 2.81, "oxygen_bond_angstrom": 1.356, "share_of_its_oxygens_on_Si": 0.13, "share_of_its_oxygens_on_Hf": 0.73}}, "Si_O_Si_bridges": 47, "oxygens_on_one_Si": 2, "O_O_bonds": 0}, "structure_from_the_learned_potentials": {"cell_angstrom": [10.5, 10.5, 29.0], "elements": "O Si O Si O O O Si Si Si Si O O O O O O O Si O O O O O O O O Si Si O O O Si Si Si Si O O O O O Si O Si Si O O Si O O O Si Si Si O O Si O O O O O O O O O O Si Si O O Si O O O Hf Hf O O O O Hf Hf O O Hf O O O Hf Hf O Hf O O O O O O Hf Hf Hf O Hf Hf O O O O O O O O O Hf Hf Hf O O O O Hf Hf O O O Hf O O Hf O Hf Hf O Hf O O O O Hf O O O O O B B Ag O O Ag O O O O O B B B O O B", "tags": "000111001000100001110011001000101100001100001110000111111100111110111110122111221122221221111121112222111211111111122221222222111121212122122222111111111111111111", "positions_angstrom": [[5.39, 8.342, 5.953], [2.246, 3.444, 6.037], [2.34, 6.485, 8.021], [2.673, 8.92, 11.493], [9.025, 5.231, 10.773], [6.384, 9.178, 12.798], [1.194, 2.421, 5.319], [0.856, 8.887, 6.535], [7.684, 4.55, 10.186], [4.861, 2.137, 6.651], [2.404, 6.354, 6.392], [0.125, 1.775, 7.644], [9.889, 9.262, 10.349], [1.341, 10.381, 6.098], [5.27, 7.155, 8.268], [6.27, 3.005, 6.663], [5.158, 4.375, 8.512], [2.998, 3.883, 9.859], [1.781, 1.255, 11.287], [3.849, 4.019, 19.005], [3.773, 2.955, 5.744], [7.704, 4.504, 8.547], [9.427, 9.055, 12.987], [0.601, 6.616, 15.22], [3.962, 6.274, 6.023], [1.108, 8.76, 8.133], [2.623, 8.052, 10.123], [6.443, 4.4, 7.516], [5.823, 9.786, 6.566], [7.312, 9.922, 5.978], [7.731, 10.462, 10.832], [1.628, 7.661, 5.797], [5.427, 5.224, 12.12], [6.238, 2.688, 11.652], [0.986, 2.712, 8.624], [5.941, 8.342, 9.124], [6.418, 5.698, 6.524], [5.719, 9.681, 8.195], [2.849, 0.027, 11.248], [1.238, 8.647, 12.165], [4.353, 1.982, 8.202], [0.433, 1.247, 6.141], [5.031, 0.62, 6.093], [8.786, 10.09, 6.53], [10.457, 9.555, 11.847], [5.316, 8.336, 10.591], [3.783, 8.473, 12.577], [1.553, 7.498, 9.034], [9.752, 8.802, 6.267], [9.444, 0.815, 5.678], [1.853, 4.984, 5.702], [2.597, 4.081, 11.424], [0.072, 5.162, 10.297], [5.312, 8.142, 12.198], [0.414, 0.628, 11.947], [2.344, 2.587, 12.062], [7.169, 0.019, 12.363], [5.035, 2.624, 10.597], [0.121, 3.906, 9.271], [8.699, 10.322, 8.146], [7.569, 8.284, 9.337], [5.653, 6.674, 12.776], [6.334, 5.315, 10.741], [0.362, 6.622, 9.667], [1.493, 1.686, 9.763], [2.088, 3.343, 7.636], [1.187, 4.889, 11.46], [8.484, 9.611, 9.609], [4.345, 3.209, 9.258], [7.588, 3.036, 10.821], [6.208, 1.309, 12.464], [5.295, 6.881, 6.666], [7.248, 9.173, 18.581], [7.735, 0.57, 23.677], [7.407, 9.32, 21.863], [3.442, 6.047, 19.416], [5.096, 4.38, 17.118], [6.985, 4.84, 17.979], [10.176, 0.575, 23.626], [4.878, 9.326, 21.667], [5.718, 2.463, 17.879], [0.112, 2.393, 19.524], [1.044, 4.07, 22.152], [2.484, 4.069, 23.679], [4.925, 7.574, 23.625], [8.881, 5.82, 23.252], [1.008, 4.156, 20.115], [7.735, 4.07, 23.681], [2.158, 2.32, 21.864], [7.583, 2.964, 18.704], [9.341, 7.299, 15.788], [2.214, 2.094, 15.685], [7.058, 6.802, 18.562], [6.095, 0.659, 20.057], [2.485, 0.569, 23.678], [8.127, 0.326, 13.675], [8.734, 7.246, 19.619], [1.013, 7.572, 20.086], [7.407, 2.321, 21.865], [3.629, 5.819, 23.253], [3.63, 9.318, 23.252], [6.294, 4.071, 22.154], [1.768, 5.869, 18.306], [0.981, 5.219, 16.496], [10.382, 5.919, 19.463], [2.157, 9.32, 21.864], [1.188, 2.321, 17.832], [8.98, 9.26, 15.306], [2.844, 4.382, 16.207], [8.247, 2.448, 16.614], [0.958, 0.559, 20.086], [6.302, 3.572, 20.111], [7.259, 7.189, 16.578], [9.85, 6.243, 17.47], [4.641, 2.214, 19.592], [1.044, 0.57, 22.153], [8.881, 2.32, 23.254], [10.176, 4.075, 23.623], [10.13, 2.327, 21.668], [10.401, 9.282, 18.409], [7.736, 7.57, 23.678], [1.045, 7.57, 22.15], [8.88, 9.32, 23.253], [2.485, 7.568, 23.676], [10.129, 9.329, 21.667], [10.128, 5.829, 21.667], [5.196, 9.434, 19.445], [5.971, 7.585, 20.063], [3.46, 8.167, 19.433], [1.801, 9.399, 19.231], [2.157, 5.818, 21.864], [8.95, 9.554, 19.593], [6.294, 7.57, 22.152], [2.364, 9.541, 17.168], [6.294, 0.569, 22.152], [4.49, 2.919, 15.645], [7.407, 5.819, 21.866], [10.176, 7.575, 23.623], [3.604, 0.373, 19.369], [3.63, 2.319, 23.254], [4.88, 2.326, 21.67], [4.925, 4.074, 23.625], [4.926, 0.572, 23.624], [4.878, 5.829, 21.669], [8.126, 6.171, 14.722], [3.17, 3.086, 15.789], [3.63, 9.556, 17.126], [7.74, 0.127, 16.842], [10.391, 1.548, 16.015], [5.992, 5.346, 15.564], [6.574, 2.309, 15.016], [4.803, 6.246, 18.036], [6.004, 3.848, 12.793], [8.851, 1.226, 19.271], [9.273, 3.968, 19.129], [10.121, 3.869, 16.019], [7.043, 6.177, 15.573], [8.883, 9.731, 14.059], [1.127, 1.96, 16.517], [3.811, 4.968, 12.042], [4.885, 9.527, 17.254], [9.541, 2.641, 16.185]]}, "structure_after_r2SCAN": {"cell_angstrom": [10.5, 10.5, 29.0], "elements": "O Si O Si O O O Si Si Si Si O O O O O O O Si O O O O O O O O Si Si O O O Si Si Si Si O O O O O Si O Si Si O O Si O O O Si Si Si O O Si O O O O O O O O O O Si Si O O Si O O O Hf Hf O O O O Hf Hf O O Hf O O O Hf Hf O Hf O O O O O O Hf Hf Hf O Hf Hf O O O O O O O O O Hf Hf Hf O O O O Hf Hf O O O Hf O O Hf O Hf Hf O Hf O O O O Hf O O O O O B B Ag O O Ag O O O O O B B B O O B", "tags": "000111001000100001110011001000101100001100001110000111111100111110111110122111221122221221111121112222111211111111122221222222111121212122122222111111111111111111", "positions_angstrom": [[5.39, 8.342, 5.953], [2.246, 3.444, 6.037], [2.34, 6.485, 8.021], [2.659, 8.939, 11.486], [9.023, 5.234, 10.77], [6.363, 9.214, 12.791], [1.194, 2.421, 5.319], [0.856, 8.887, 6.535], [7.677, 4.563, 10.187], [4.861, 2.137, 6.651], [2.404, 6.354, 6.392], [0.125, 1.775, 7.644], [9.878, 9.284, 10.346], [1.341, 10.381, 6.098], [5.27, 7.155, 8.268], [6.27, 3.005, 6.663], [5.158, 4.375, 8.512], [2.986, 3.904, 9.843], [1.783, 1.276, 11.287], [3.646, 3.979, 18.846], [3.773, 2.955, 5.744], [7.704, 4.504, 8.547], [9.411, 9.084, 12.968], [0.439, 6.636, 15.09], [3.962, 6.274, 6.023], [1.108, 8.76, 8.133], [2.616, 8.061, 10.121], [6.443, 4.4, 7.516], [5.823, 9.786, 6.566], [7.312, 9.922, 5.978], [7.695, 10.478, 10.799], [1.628, 7.661, 5.797], [5.425, 5.255, 12.107], [6.208, 2.712, 11.645], [0.986, 2.712, 8.624], [5.941, 8.342, 9.124], [6.418, 5.698, 6.524], [5.719, 9.681, 8.195], [2.845, 0.044, 11.245], [1.224, 8.67, 12.151], [4.353, 1.982, 8.202], [0.433, 1.247, 6.141], [5.031, 0.62, 6.093], [8.786, 10.09, 6.53], [10.448, 9.584, 11.842], [5.31, 8.36, 10.583], [3.77, 8.479, 12.557], [1.553, 7.498, 9.034], [9.752, 8.802, 6.267], [9.444, 0.815, 5.678], [1.853, 4.984, 5.702], [2.597, 4.106, 11.411], [0.067, 5.167, 10.294], [5.303, 8.169, 12.19], [0.412, 0.654, 11.938], [2.344, 2.612, 12.049], [7.142, 0.053, 12.334], [5.003, 2.641, 10.595], [0.121, 3.906, 9.271], [8.699, 10.322, 8.146], [7.569, 8.282, 9.331], [5.649, 6.704, 12.76], [6.339, 5.351, 10.729], [0.355, 6.623, 9.653], [1.507, 1.693, 9.756], [2.088, 3.343, 7.636], [1.184, 4.907, 11.452], [8.473, 9.618, 9.607], [4.329, 3.217, 9.252], [7.561, 3.05, 10.814], [6.164, 1.324, 12.431], [5.295, 6.881, 6.666], [6.972, 9.112, 18.455], [7.428, 0.504, 23.526], [7.1, 9.254, 21.712], [3.294, 6.0, 19.282], [4.884, 4.349, 16.93], [6.739, 4.818, 17.858], [9.869, 0.509, 23.475], [4.571, 9.26, 21.516], [5.491, 2.422, 17.701], [-0.148, 2.315, 19.37], [0.737, 4.004, 22.001], [2.177, 4.003, 23.528], [4.618, 7.508, 23.474], [8.574, 5.754, 23.101], [0.745, 4.066, 19.965], [7.428, 4.004, 23.53], [1.85, 2.254, 21.713], [7.343, 2.933, 18.56], [9.18, 7.289, 15.683], [2.044, 2.031, 15.566], [6.796, 6.782, 18.409], [5.811, 0.602, 19.905], [2.178, 0.503, 23.527], [8.124, 0.384, 13.611], [8.464, 7.174, 19.458], [0.685, 7.547, 19.938], [7.1, 2.255, 21.714], [3.322, 5.753, 23.102], [3.323, 9.252, 23.101], [5.987, 4.005, 22.002], [1.572, 5.816, 18.219], [0.839, 5.243, 16.369], [10.146, 5.843, 19.319], [1.85, 9.254, 21.713], [0.955, 2.147, 17.7], [8.855, 9.272, 15.257], [2.665, 4.324, 16.083], [8.104, 2.496, 16.483], [0.654, 0.47, 19.938], [6.039, 3.496, 19.96], [7.096, 7.142, 16.426], [9.686, 6.202, 17.329], [4.393, 2.158, 19.418], [0.736, 0.504, 22.002], [8.574, 2.254, 23.103], [9.869, 4.009, 23.472], [9.823, 2.261, 21.517], [10.096, 9.218, 18.22], [7.428, 7.504, 23.527], [0.738, 7.504, 21.999], [8.573, 9.254, 23.102], [2.178, 7.502, 23.525], [9.822, 9.263, 21.516], [9.821, 5.763, 21.516], [4.909, 9.382, 19.298], [5.651, 7.499, 19.904], [3.164, 8.109, 19.289], [1.506, 9.326, 19.068], [1.85, 5.753, 21.713], [8.691, 9.469, 19.464], [5.987, 7.504, 22.001], [2.081, 9.408, 17.015], [5.987, 0.503, 22.001], [4.304, 2.902, 15.415], [7.1, 5.753, 21.715], [9.869, 7.509, 23.472], [3.33, 0.314, 19.18], [3.323, 2.253, 23.103], [4.572, 2.26, 21.519], [4.618, 4.008, 23.474], [4.618, 0.506, 23.473], [4.571, 5.763, 21.518], [8.004, 6.128, 14.589], [2.985, 3.032, 15.632], [3.347, 9.426, 16.987], [7.651, 0.149, 16.763], [10.197, 1.532, 15.805], [5.847, 5.302, 15.403], [6.376, 2.21, 15.018], [4.555, 6.216, 17.822], [5.986, 3.876, 12.77], [8.575, 1.169, 19.109], [9.036, 3.915, 18.976], [10.028, 3.856, 15.904], [6.906, 6.129, 15.425], [8.838, 9.772, 14.019], [0.933, 1.879, 16.365], [3.808, 5.004, 12.014], [4.602, 9.403, 17.124], [9.394, 2.65, 16.034]]}, "run_times": ["melt and quench of 2 cells with the learned potential PET-MAD, 64 runs (162 atoms): 2,825 to 5,617 s each on 4 vCPUs (AMD EPYC, Intel Xeon).", "r²SCAN relaxation, 127 runs (162 atoms): 125 to 1,172 s each on 16 vCPUs (AMD EPYC, Intel Xeon).", "HSE06 single point, 4 runs (162 atoms): 470 to 717 s each on 16 vCPUs (AMD EPYC, Intel Xeon)."]}